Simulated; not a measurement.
{"formula": "Cu2CdSiTe2S2", "space_group": "Fmm2", "property": "point defect", "of": {"defect": "In on Cd's site"}, "method": {"name": "r²SCAN supercell at one k-point, searched from several starting structures in PBEsol, corrected for its size, and set against HSE06's band edges", "program": "VASP 6.6.1, with our DFT code for the band edges and the permittivity, and pydefect 0.10.1 for the correction"}, "notes": ["Charges from +1 to −1 were calculated, in a supercell of 48 atoms whose images lie 10.7 Å apart. There, at one mean-value k-point, away from Γ, VASP relaxed eleven defect structures with PBEsol, and then, with r²SCAN, the best at each charge that the defect held. A relaxation stops, often at its first step in the second functional, once it is predicted to gain under 4 meV more in the first or 8 meV in the second, and that gain is counted. One that runs out of steps may have up to 50 meV left. The size correction (after Kumagai and Oba) uses a static permittivity of 10.9 to 12.3 by axis.", "The remaining notes are on the crystal's structure and ground state.", "r²SCAN puts Cu's and Ag's filled d levels too high, so such a compound's gap is typically 0.6 to 1.1 eV too narrow, and can close."], "caution": "Some of these results are doubtful; see the notes after them.", "structure": {"cell": {"a": 8.194, "b": 8.265, "c": 11.006}, "sites": [["Cu", "8b", 0.25, 0.25, 0], ["Cd", "4a", 0, 0, 0.2079], ["Si", "4a", 0, 0, 0.7114], ["Te", "8c", 0, 0.231, 0.859], ["S", "8d", 0.2143, 0, 0.5947]], "relaxed_in": "r²SCAN", "starting_structure": "a calculated one from the Open Quantum Materials Database"}, "values": {"host_band_gap_eV": 1.17, "stable_charges": [1, 0, -1], "transition_levels": [{"charges": "+1/0", "above_valence_band_eV": 0.75, "below_conduction_band_eV": 0.42}, {"charges": "0/-1", "above_valence_band_eV": 0.87, "below_conduction_band_eV": 0.3}], "formation_energy_with_fermi_level_at_valence_band_top_eV": {"+1": 0.09, "0": 0.83, "-1": 1.7}, "formation_energy_with_fermi_level_in_mid_gap_eV": 0.67, "growth_for_these_energies": {"favours_the_defect": "most", "chemical_potentials_from_elements_at_0_K_eV": {"In": -1.08, "Cd": -0.96}, "in_equilibrium_with": ["the phases into which the crystal would decompose, in its place", "solid CdTe from the Materials Project", "solid Cu₄Si from our own calculations", "solid SiS₂ from the Materials Project", "solid Cu₅Si₂S₇ (structure by analogy)", "solid Cu₃SiTe₄ from Alexandria", "solid CuInTe₂ from the Materials Project"]}, "unpaired_electrons": {"+1": 0, "0": 1, "-1": 0}, "capture_of_a_carrier": {"charge_before": 0, "captures": "hole", "zero_phonon_line_eV": 0.75, "relaxation_energy_eV": 0.38, "mean_phonon_energy_meV": 22, "huang_rhys_factor": 17.5, "classical_barrier_to_nonradiative_capture_eV": 0.09, "emission_peak_if_radiative_eV": 0.37, "emission_width_at_300_K_eV": 0.34}}, "ground_state": {"method": "r²SCAN", "program": "our DFT code", "energy_above_hull_meV_per_atom": 77, "magnetic_order": "none"}, "notes_on_the_results": {"notes": ["Aligned by the mean electrostatic potential, HSE06's valence-band top lies 0.47 eV below r²SCAN's, and its conduction-band bottom 0.06 eV above r²SCAN's, whose gap is 0.64 eV with the supercell's settings. These values leave out spin–orbit coupling, which narrows the ground state's gap by 0.02 eV. Unless it is said below, a deep level stays put while those edges move, so its depth changes by that edge's shift.", "At a charge of +1, it has 2 S at 2.62 Å and 2 Te at 2.78 Å, where Cd had 2 S at 2.65 Å and 2 Te at 2.78 Å. At a charge of 0, with one unpaired electron and 35% of the atoms' spin on one In, it has 2 S at 2.73 Å and 2 Te at 2.88 Å, where Cd had 2 S at 2.65 Å and 2 Te at 2.78 Å, and lies 0.3 Å off the site. At a charge of −1, it has 2 S at 2.84 Å, 3 Te at 3.04 to 3.67 Å and 2 Cu at 3.09 to 3.16 Å, where Cd had 2 S at 2.65 Å and 2 Te at 2.78 Å, and lies 0.7 Å off the site.", "These energies put the crystal 77 meV per atom above its competing phases of other formulas, so it is taken as level with them, which narrows the chemical potentials' range or fixes them.", "At a charge of 0 the defect can capture a hole from the valence-band top, which frees 0.75 eV. The atoms then move, by 6.3 amu^½ Å in mass-weighted distance, and give 0.38 eV to phonons, so the emission peaks at 0.37 eV. Of that relaxation, 0.05 eV is the correction for the cell's size, mostly for the ions' polarisation beyond it. The motion and its forces are only those within the cell. By the forces that set off that motion, the phonons' mean energy is 22 meV, and so the Huang–Rhys factor is 17. That makes the band 0.21 eV wide at half its height in the cold, and 0.34 eV at 300 K. The two states' parabolas cross 0.09 eV up, which is the classical barrier to capture without light. Any error in HSE06's gap passes into these energies. Stiff modes rule the phonons' mean energy, so the Huang–Rhys factor is a lower bound. In our tests in GaN, this method's emission peaks were 0.15 to 0.9 eV too low.", "Not every starting structure settled in the search for a distortion that traps an electron at a charge of +1, so a lower state at a charge of 0 may have been missed.", "No growth is in equilibrium with so unstable a crystal. Its own atoms' chemical potentials are on average 0.08 eV higher than those that are used, and one element's may be many times that, which would shift the formation energies, but not the levels.", "The charge 0 is stable by only 0.06 eV, which is within this method's error, so it may not be stable at all. Only the nearest neighbours are listed, so longer bonds may be left out."], "on_the_method": {"known_error": "Twenty donors' levels were 0.15 eV from measured ones on average, but the seven deeper than 0.1 eV were 0.4 off and the worst 1.4; formation energies were 0.5 eV off for Schottky and Frenkel pairs, nearly all in halides, and a like calculation of neutral oxygen vacancies was 0.8 eV off."}}, "run_times": {"this_property": ["Our DFT code, r²SCAN single point (8 atoms, 4×4×4 k-mesh): 12 s on 4 vCPUs (AMD EPYC).", "Our DFT code, HSE06 single point with band energies (8 atoms, 75 k-points, bands at 1 k-point): 56 s on 16 vCPUs (AMD EPYC).", "Our DFT code, r²SCAN single point with band energies (8 atoms, 5×5×5 k-mesh, bands at 4 k-points): 17 s on 4 vCPUs (AMD EPYC).", "Our DFT code, r²SCAN DFPT Γ-point phonons, permittivity and Born charges with their ground state (8 atoms, 200 k-points, further k-points of its own for the field's response): 84 s on 16 vCPUs (AMD EPYC).", "pydefect, finite-size charge corrections, 12 runs: 2 s each on 4 vCPUs (AMD EPYC), summing to 24 s.", "Its runs, timed or not, include those on the perfect crystal, and any on an element, but not those behind its hull of competing phases."]}}